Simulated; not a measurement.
{"formula": "HfTiO4", "space_group": "P2_12_12", "property": "Bader charges", "method": {"name": "r²SCAN, with Bader's analysis of the density", "program": "our DFT code", "known_error": "In our tests on over 100 crystals, our DFT code's and VASP's mean charges of an element differed by 0.01 e in the median, and by about 0.3 e at most, in perchlorates, where our DFT code's match a calculation with all the electrons."}, "notes": ["Sites are numbered by element in the order of the structure's list, and are given only where an element's atoms differ by 0.05 e or more.", "A Bader charge is not an oxidation state: in a salt it's usually smaller, and in an alloy it also counts how the atoms share the space.", "Our own script averages the atoms' charges, and gives any maximum of the density on a bond between two like atoms of a non-metal or metalloid to those atoms.", "The values leave out spin–orbit coupling.", "The remaining notes are on the crystal's structure and ground state.", "In a wide-gap oxide of Ti, V, Nb, Ta, Mo or W, the gap in r²SCAN is typically 0 to 15% below the measured edge of absorption, by our tests."], "values": {"mean_charges_e": {"Hf": 2.73, "Ti": 2.38, "O": -1.28}, "charges_of_unlike_sites_e": {"O1": -1.32, "O2": -1.23}, "mean_basin_volumes_Å3": {"Hf": 9.9, "Ti": 7.0, "O": 12.6}}, "structure": {"cell": {"a": 4.707, "b": 5.083, "c": 5.635}, "sites": [["Hf", "2a", 0, 0, 0.0805], ["Ti", "2b", 0, 0.5, 0.4276], ["O", "4c", 0.2192, 0.3393, 0.147], ["O", "4c", 0.2358, 0.8246, 0.3748]], "relaxed_in": "r²SCAN", "starting_structure": "a calculated one from the Materials Project"}, "ground_state": {"method": "r²SCAN", "program": "our DFT code", "energy_above_hull_meV_per_atom": 44, "magnetic_order": "none"}, "notes_on_the_results": {"notes": ["The remaining notes are on the crystal's structure and ground state.", "Another structure of this formula, one from the Materials Project in space group P1, lies 15 meV per atom below the crystal."]}, "run_times": {"this_property": ["Our DFT code, r²SCAN single point with Bader charges (12 atoms, 300 k-points): 24 s on 4 vCPUs (AMD EPYC)."]}}